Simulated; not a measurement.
{"formula": "SrLaGaS4", "space_group": "P2_1/m", "property": "surface energy and band edges", "of": {"face": "(0 1 0)", "termination": "S, with SrLaGaS2 at 1.70 Å beneath it as cut"}, "method": {"name": "r²SCAN+rVV10 on a slab, with HSE06 for the band edges that are marked so", "program": "dft", "known_error": "In our tests on ten faces, ionisation energies were on average 0.4 eV off in HSE06 and 0.8 in r²SCAN, and up to 1.1 and 1.7 too low (MgO), and seven faces' affinities 0.3 and 0.4 eV off on average, and up to 0.9 and 1.2; the surface energy is untested."}, "notes": ["The cut isn't flat, but goes round some atoms.", "The cut breaks 7.8 La–S (2.95 to 3.53 Å) and 7.8 Sr–S (3.09 to 3.48 Å) bonds per nm², for the two new faces together.", "The slab is bare and stoichiometric. A learned potential (PET-OMat) chose its cut and starting positions, from which r²SCAN+rVV10 relaxed it, with its middle held. A reconstruction may have been missed.", "The remaining notes are on the crystal's structure and ground state.", "The gap in r²SCAN+rVV10 is typically 20 to 30% too narrow, by our tests."], "caution": "Some of these results are doubtful; see the notes after them.", "values": {"surface_energy_J_per_m2": 0.53, "ionisation_energy_eV": 5.98, "electron_affinity_eV": 4.07, "ionisation_energy_hse06_eV": 6.31, "electron_affinity_hse06_eV": 3.9, "gap_at_face_eV": 1.91, "tensile_surface_stress_averaged_over_directions_N_per_m": -0.3, "outer_atoms_move_out_from_slab_middle_A": {"S": -0.16}}, "structure": {"cell": {"a": 6.627, "b": 6.608, "c": 8.152, "beta": 107.62}, "sites": [["Sr", "2e", 0.241, 0.25, 0.4357], ["La", "2e", 0.273, 0.25, 0.9439], ["Ga", "2e", 0.7305, 0.25, 0.8065], ["S", "2e", 0.9218, 0.25, 0.0881], ["S", "2e", 0.9278, 0.25, 0.6268], ["S", "4f", 0.5031, 0.008, 0.2466]], "relaxed_in": "r²SCAN+rVV10", "starting_structure": "a calculated one from the Alexandria database", "slab": {"atoms": 42, "thickness_A": 19.8, "surface_cell": {"a": 6.63, "b": 8.15, "gamma": 72.4}}}, "ground_state": {"method": "r²SCAN+rVV10", "program": "dft", "energy_above_hull_meV_per_atom": 44, "magnetic_order": "none"}, "notes_on_the_results": {"notes": ["Relaxed in a learned potential, the crystal itself gains a little by distorting, which may have lowered this surface energy by up to 0.03 J/m²."]}, "run_times": {"this_property": ["The learned potential PET-OMat, first guess at the structure, which DFT may not use (14 atoms): 12 s on 4 vCPUs (AMD EPYC).", "The learned potential PET-OMat, screening and relaxations of candidate slabs, 3 runs (at most 128 atoms): from 67 s (1 face) to 6.3 min (13 faces) on 16 vCPUs, summing to 9.1 min.", "r²SCAN+rVV10 relaxation in a fixed cell, 6 runs (cell with vacuum): from 15 s (28 atoms, 6 k-points, 5 steps) to 48 s (56 atoms, 6 k-points, 5 steps) on 16 vCPUs (AMD EPYC), summing to 2.5 min.", "r²SCAN+rVV10 single point, 7 runs (cell with vacuum): from 12 s (28 atoms, 12 k-points) to 23 s (42 atoms, 16 k-points) on 16 vCPUs (AMD EPYC), summing to 1.9 min.", "r²SCAN+rVV10 single point, 5 runs: from 14 s (14 atoms, 40 k-points) to 28 s (28 atoms, 4 k-points, cell with vacuum) on 4 vCPUs, summing to 1.7 min.", "r²SCAN+rVV10 single point with band energies, 3 runs (cell with vacuum): from 33 s (42 atoms, 16 k-points, bands at 16 k-points) to 53 s (42 atoms, 12 k-points, bands at 20 k-points) on 16 vCPUs (AMD EPYC), summing to 2.1 min.", "r²SCAN+rVV10 single point with band energies, 2 runs (14 atoms, bands at 1 k-point): 9 s (24 k-points) and 10 s (30 k-points) on 4 vCPUs (AMD EPYC).", "HSE06 single point with band energies (14 atoms, 30 k-points, bands at 2 k-points): 23 s on 16 vCPUs (Intel Xeon).", "HSE06 single point, 3 runs (4 k-points, cell with vacuum): from 31 s (28 atoms) to 60 s (42 atoms) on 16 vCPUs (AMD EPYC), summing to 2.1 min.", "Together these used 5.0 vCPU-hours.", "These runs were for 3 cuts of its faces together."]}}